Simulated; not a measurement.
{"formula": "La3PtGe2", "space_group": "Pnma", "property": "orbital make-up of the electronic states", "method": {"name": "r²SCAN, with Löwdin's projections of the states", "program": "our DFT code", "known_error": "In our tests on 61 crystals, our DFT code and VASP agreed within 0.05 eV on a centre and 1 point on a share nine times in ten, but another choice of orbitals often changes a share by 10 to 60% of itself, and typically moves a centre by 0.1 eV, or by 0.3 for an early metal's d and 0.7 for a metal's p."}, "notes": ["Our DFT code projects the states on free atoms' orbitals, made orthogonal by Löwdin's method, and our own script averages over energy, so counts and shares are approximate.", "A shell's centre is the mean energy of the middle 80% of its filled states, over all its element's atoms, and its marks are the means around their 10% and 90% points. Its count includes its share of the bonds, so a formally empty shell has one too.", "Energies are from the Fermi level, and states are counted down to −12 eV, or −17 for La 5d, Ge 4s and Ge 4p. A shell may have gaps between its marks, so its centre is a mean and needn't be a level. Weight in a distant band can pull a mark far out, and the centre too.", "Densities of states are of both spins, and are converged to about 5%, except beside narrow peaks and in dips. Those at the Fermi level are averaged over about 0.1 eV, so beside a steep edge they take in its tail.", "The rest of the states lies in shells that aren't named, such as most elements' outer s, or in no orbital, as between the atoms. Most metals' empty p shells aren't projected on, so their neighbours' counts and shares take in part of that weight.", "The d shell of La is wide enough to take in part of the neighbours' states, so its weight in the filled states and at the Fermi level can be too high.", "The f shell of La is empty in the free atom, so its count is mixed in from other states, and its weight in the filled states and at the Fermi level depends much on the projection.", "These states are calculated without spin–orbit coupling, which would split Pt 5d."], "caution": "The crystal's structure or ground state is in some doubt; see the notes after the results.", "values": {"filled_shells": {"La 5d": {"electrons_per_atom": 2.0, "centre_eV": -2.09, "lower_mark_eV": -6.3, "upper_mark_eV": -0.4}, "La 4f": {"electrons_per_atom": 0.2, "centre_eV": -1.64, "lower_mark_eV": -4.5, "upper_mark_eV": -0.3}, "Pt 5d": {"electrons_per_atom": 8.8, "centre_eV": -3.7, "lower_mark_eV": -4.3, "upper_mark_eV": -2.3}, "Ge 4s": {"electrons_per_atom": 1.4, "centre_eV": -8.21, "lower_mark_eV": -8.7, "upper_mark_eV": -5.3}, "Ge 4p": {"electrons_per_atom": 3.0, "centre_eV": -1.86, "lower_mark_eV": -4.2, "upper_mark_eV": -0.7}}, "states_at_the_fermi_level_per_eV_per_atom": 0.35, "mean_states_per_eV_per_atom_in_ranges_from_the_fermi_level": {"−1.5 to 0 eV": 0.78, "−0.3 to 0 eV": 0.48, "0 to 0.3 eV": 0.57, "0 to 1.5 eV": 0.8}, "shares_at_the_fermi_level_percent": {"La 5d": 59, "Ge 4p": 17, "La 4f": 6, "Pt 5d": 4, "Ge 4s": 1, "the rest": 13}, "states_at_the_fermi_level_per_eV_per_atom_of_its_element": {"La 5d": 0.42, "La 4f": 0.045, "Pt 5d": 0.089, "Ge 4s": 0.008, "Ge 4p": 0.18}}, "structure": {"cell": {"a": 12.168, "b": 4.466, "c": 12.141}, "sites": [["La", "4c", 0.0598, 0.25, 0.1296], ["La", "4c", 0.2178, 0.25, 0.8087], ["La", "4c", 0.3817, 0.25, 0.0553], ["Pt", "4c", 0.1256, 0.25, 0.3715], ["Ge", "4c", 0.307, 0.25, 0.4984], ["Ge", "4c", 0.4813, 0.25, 0.8088]], "relaxed_in": "r²SCAN", "starting_structure": "a calculated one from the Alexandria database"}, "ground_state": {"method": "r²SCAN", "program": "our DFT code", "energy_above_hull_meV_per_atom": 27, "magnetic_order": "ferromagnetic", "kind_of_order_is_decided_in_this_method": false}, "notes_on_the_results": {"notes": ["Within 1.5 eV of the Fermi level the density of states, per eV and atom and averaged over about 0.1 eV, is highest (1.31) at −1.20 eV. It stays above half of that from −1.83 to −0.63 eV, which reaches beyond those 1.5 eV. Within 1.5 eV of the Fermi level it is lowest (0.35) at the Fermi level.", "The remaining notes are on the crystal's structure and ground state.", "The magnetic order is undecided, since a rougher run with opposed spins, which are slight within the atomic spheres, ended near or below parallel spins and wasn't followed up. DFT often gives a metal weak moments that the real one lacks, so this one's may not be real."]}, "run_times": {"this_property": ["Our DFT code, r²SCAN single point with density of states (24 atoms, 72 k-points, 540-point k-mesh for the density of states, spin-polarised): 9.3 min on 16 vCPUs (Intel Xeon)."]}}